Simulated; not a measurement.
{"formula": "Pt5Zn4Al", "space_group": "P4/mmm", "property": "electric field gradients and quadrupole couplings", "method": {"name": "r²SCAN", "program": "dft", "known_error": "These runs use's own PAW data, which differ from the ground state's."}, "notes": ["The gradients are for atoms at rest. Vzz is the tensor's principal value of largest size. A coupling is the size of eQVzz/h, for the isotope's tabulated quadrupole moment Q (Stone, IAEA, INDC(NDS)-0833, 2021). A site's number counts its element's sites in the structure's order.", "Spin–orbit coupling is left out, which can move the gradients at and beside Pt. In our tests it moved some heavy elements' by next to nothing, and Bi's in Bi₂Se₃ by over half."], "caution": "Some of these results are doubtful; see the notes after them.", "structure": {"cell": {"a": 2.847, "c": 17.51}, "sites": [["Pt", "1a", 0, 0, 0], ["Pt", "2g", 0, 0, 0.1996], ["Pt", "2g", 0, 0, 0.4046], ["Zn", "2h", 0.5, 0.5, 0.0995], ["Zn", "2h", 0.5, 0.5, 0.298], ["Al", "1d", 0.5, 0.5, 0.5]], "relaxed_in": "r²SCAN", "starting_structure": "a calculated one from the Alexandria database"}, "values": {"sites": {"Pt1": {"Vzz_1e21_V_per_m2": 19.4, "asymmetry": 0.0, "Vzz_axis": "along c"}, "Pt2": {"Vzz_1e21_V_per_m2": 19.2, "asymmetry": 0.0, "Vzz_axis": "along c"}, "Pt3": {"Vzz_1e21_V_per_m2": 14.9, "asymmetry": 0.0, "Vzz_axis": "along c"}, "Zn1": {"Vzz_1e21_V_per_m2": -2.3, "asymmetry": 0.0, "isotope": "67Zn", "quadrupole_coupling_size_MHz": 6.78, "highest_NQR_line_MHz": 2.03}, "Zn2": {"Vzz_1e21_V_per_m2": -2.01, "asymmetry": 0.0, "isotope": "67Zn", "quadrupole_coupling_size_MHz": 5.92, "highest_NQR_line_MHz": 1.78}, "Al": {"Vzz_1e21_V_per_m2": -0.88, "asymmetry": 0.0, "isotope": "27Al", "quadrupole_coupling_size_MHz": 3.11, "highest_NQR_line_MHz": 0.933}}}, "ground_state": {"method": "r²SCAN", "program": "dft", "energy_above_hull_meV_per_atom": 8, "magnetic_order": "none"}, "notes_on_the_results": {"notes": ["By Löwdin's projections in the DFT code, Pt1's d orbitals hold 9.31 electrons, and dxy + dx²−y² − (dxz + dyz)/2 − dz² is −0.07, with z along the axis of Vzz; Pt2's d orbitals hold 9.31 electrons, and dxy + dx²−y² − (dxz + dyz)/2 − dz² is −0.07, with z along the axis of Vzz; Pt3's d orbitals hold 9.16 electrons, and dxy + dx²−y² − (dxz + dyz)/2 − dz² is −0.08, with z along the axis of Vzz. These counts move charge from anions to cations, so they compare only between sites with like neighbours, and to about 0.03 electron. A positive imbalance makes Vzz more positive, but uneven p orbitals, which aren't counted, often outweigh it.", "The gradient at Pt1, Pt2 and Pt3 is what is left of large parts that cancel.", "At Zn1, Zn2 and Al, a coarser mesh of k-points may change the gradient by up to a quarter, or by 0.04 × 10²¹ V/m² where it is small.", "We haven't compared a gradient at Pt1, Pt2 and Pt3 with measurement, so the known error doesn't cover it."]}, "run_times": {"this_property": ["r²SCAN single point with electric field gradients (10 atoms, 2,700 k-points): 72 s on 4 vCPUs (Intel Xeon).", "r²SCAN single point with electric field gradients on a coarser k-mesh as a check (10 atoms, 1,296 k-points): 28 s on 4 vCPUs (Intel Xeon).", "r²SCAN single point (10 atoms, 576 k-points): 23 s on 4 vCPUs (AMD EPYC).", "Together these used 8.2 vCPU-minutes."]}}